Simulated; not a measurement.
{"formula": "FeCo3Al4", "space_group": "P4/mmm", "property": "Bader charges", "method": {"name": "r²SCAN, with Bader's analysis of the density", "program": "our DFT code", "known_error": "In our tests on over 100 crystals, our DFT code's and VASP's mean charges of an element differed by 0.01 e in the median, and by about 0.3 e at most, in perchlorates, where our DFT code's match a calculation with all the electrons."}, "notes": ["Sites are numbered by element in the order of the structure's list, and are given only where an element's atoms differ by 0.05 e or more.", "A Bader charge is not an oxidation state: in a salt it's usually smaller, and in an alloy it also counts how the atoms share the space.", "Our own script averages the atoms' charges, and gives any maximum of the density on a bond between two like atoms of a non-metal or metalloid to those atoms.", "Electrons between the atoms, as in an electride, count as an atom's unless the density has a maximum there.", "The remaining notes are on the crystal's structure and ground state.", "r²SCAN puts the magnetic metals Cr, Fe and Co too low in energy beside many of their compounds, so one that has been made can seem unstable, most of all where that element is among its competing phases.", "r²SCAN can give a metal moments that are too large, or that the real one lacks, and can choose the wrong order."], "structure": {"cell": {"a": 2.796, "c": 11.934}, "sites": [["Fe", "1a", 0, 0, 0], ["Co", "1b", 0, 0, 0.5], ["Co", "2g", 0, 0, 0.2575], ["Al", "2h", 0.5, 0.5, 0.1355], ["Al", "2h", 0.5, 0.5, 0.3783]], "relaxed_in": "r²SCAN", "starting_structure": "a calculated one from the Alexandria database"}, "values": {"mean_charges_e": {"Fe": -1.38, "Co": -2.08, "Al": 1.91}, "charges_of_unlike_sites_e": {"Co1": -2.02, "Co2": -2.12, "Al1": 1.78, "Al2": 2.03}, "mean_basin_volumes_Å3": {"Fe": 17.3, "Co": 18.0, "Al": 5.5}}, "ground_state": {"method": "r²SCAN", "program": "our DFT code", "energy_above_hull_meV_per_atom": 9, "magnetic_order": "antiferromagnetic"}, "run_times": {"this_property": ["Our DFT code, r²SCAN single point with Bader charges (16 atoms, 486 k-points, spin-polarised): 21 s on 16 vCPUs (AMD EPYC)."]}}